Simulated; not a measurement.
{"formula": "BaAu5", "space_group": "P6/mmm", "property": "phonon-limited electrical resistivity", "method": {"name": "Harmonic phonons and their coupling to the electrons by linear response in PBEsol, with spin–orbit coupling, and then the Boltzmann equation, whose result our own script scales to the converged plasma energy", "program": "dft", "known_error": "In our tests on 16 heavy metals it gave 0.6 to 1.3 times the measured resistivities, and typically 0.85 times."}, "notes": ["The mesh of phonons stands for a supercell 11 Å wide. The electrons' smearing of 0.4 eV, with which the phonons were calculated, can hide a weak charge-density wave. For the sums over the Fermi surface, the phonons and their coupling were interpolated onto a much denser mesh.", "The resistivity that is given without an axis is the inverse of the conductivity's mean over directions, the mean free path is a mean too, and the plasma energy a root mean square.", "In our tests on 19 superconductors, which were without spin–orbit coupling, λ in PBEsol missed the value inferred from experiment by a factor of 1.4 on average.", "It's in PBEsol since we don't run r²SCAN's linear response with spin–orbit coupling."], "caution": "Some of these results are doubtful; see the notes after them.", "values": {"resistivity_300K_microohm_cm": 29, "resistivity_by_axis_300K_microohm_cm": {"a": 45, "c": 16}, "resistivity_rise_300K_percent_per_K": 0.34, "resistivity_77K_microohm_cm": 6.5, "resistivity_of_8nm_wire_along_best_of_three_axes_300K_microohm_cm": 27, "current_weighted_mean_free_path_300K_nm": 6.4, "drude_lifetime_300K_fs": 8.7, "electronic_thermal_conductivity_by_wiedemann_franz_300K_W_per_m_K": 26, "plasma_energy_eV": 4.4, "plasma_energy_by_axis_eV": {"a": 3.5, "c": 5.8}, "root_mean_square_fermi_speed_1e6_m_per_s": 0.6, "states_of_both_spins_at_fermi_level_per_eV_per_atom": 0.46, "electron_phonon_coupling_lambda": 0.47, "transport_electron_phonon_coupling": 0.48, "phonon_energy_below_which_half_of_the_transport_coupling_lies_meV": 6.7, "phonon_energy_below_which_half_of_the_resistivity_at_77K_lies_meV": 6.6}, "structure": {"cell": {"a": 5.829, "c": 4.538}, "sites": [["Ba", "1a", 0, 0, 0], ["Au", "2c", "1/3", "2/3", 0], ["Au", "3g", 0.5, 0, 0.5]], "relaxed_in": "r²SCAN", "starting_structure": "a measured one from the Crystallography Open Database"}, "ground_state": {"method": "r²SCAN", "program": "dft", "energy_above_hull_meV_per_atom": 0, "magnetic_order": "none"}, "notes_on_the_results": {"notes": ["The values aren't for the structure given, but for the one to which it relaxes again in PBEsol without spin–orbit coupling, where its volume is 3.9% smaller.", "In μΩ cm, the resistivity is 1207 times the transport coupling, λ_tr, over the square of the plasma energy in eV, times 0.99 for how fully 300 K excites the phonons, and times 0.98 for the rest: the current favours the states that scatter least, and the bands change within kT of the Fermi level. The rise with temperature and the value at 77 K are by Ziman's formula, which at 77 K lay 10 to 80% above the full Boltzmann equation in our tests.", "The wire is a square one along c, the best of three directions at right angles, whose walls scatter every electron diffusely. Wires in other directions may differ: in our two tests on cubic metals, they gave up to 7% more in NiAl, and about twice as much in ReO₃.", "The mean free path isn't scaled to the converged plasma energy, and its convergence with the mesh for the Fermi surface wasn't checked. With an eighth of the points on the mesh for the Fermi surface, the resistivity comes out 1% higher, and the wire's differs by 1%. The full mesh's density of states is within 3% of the converged one. The phonons' own mesh wasn't refined. At q = (0, 0, 0.5) and q = (0.5, 0, 0.5) in the reciprocal axes of the cell that is given, where a distortion would double the primitive cell, the phonons are merely interpolated, so an instability there could be missed."]}, "run_times": {"this_property": ["PBEsol single point, 2 runs (6 atoms): 4 s (80 k-points) and 12 s (891 k-points) on 4 vCPUs (Intel Xeon).", "PBEsol relaxation (6 atoms, 392 k-points, 5 steps): 12 s on 4 vCPUs (Intel Xeon).", "PBEsol+SOC DFPT electron–phonon coupling with its ground state, Boltzmann resistivity and Eliashberg equations (6 atoms, 324 k-points, 12-point q-mesh, 6,144-point fine k- and q-mesh): 20 min on 60 vCPUs (Intel Xeon).", "Together these used 20 vCPU-hours."]}}